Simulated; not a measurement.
{"material": "amorphous Ni₅₀B₃₃W₁₇", "nominal_atomic_percent": {"B": 33.0, "Ni": 50.0, "W": 17.0}, "how_its_cells_were_made": "The learned potential PET-MAD-S 1.6 cooled 6 melts of about 100 atoms (starting temperature 3700 to 4000 K) at 100 to 110 K/ps, with its pressure corrected to DFT's, to 45% of their starting temperature, and then to 300 K in a few ps. VASP, in r²SCAN at one k-point, without spin, then relaxed each glass's atoms and volume at 0 K. So fast a quench leaves more disorder than a real glass has, and the composition may really crystallise or unmix.", "cell": "Number 4 of 6. One cell's values scatter about the glass's.", "atoms_in_the_cell": {"B": 34, "Ni": 51, "W": 17}, "structure": {"method": "A learned potential's quench, relaxed in r²SCAN by VASP.", "cubic_cell_side_angstrom": 10.041, "positions_angstrom": {"B": [[6.76, 9.24, 0.97], [9.31, 0.85, 9.62], [0.07, 1.75, 2.5], [4.35, 6.28, 0.83], [9.46, 4.1, 8.41], [3.3, 5.9, 5.01], [2.61, 1.5, 4.39], [9.66, 4.29, 2.39], [1.36, 9.22, 1.37], [4.28, 3.74, 6.87], [0.69, 7.04, 5.88], [9.89, 7.29, 9.3], [7.27, 2.53, 6.71], [2.96, 0.06, 5.59], [9.52, 9.98, 6.4], [2.0, 6.87, 4.34], [6.07, 9.72, 5.27], [9.75, 3.7, 5.13], [4.48, 2.46, 8.05], [2.76, 2.5, 0.57], [4.45, 7.57, 7.34], [9.53, 8.43, 5.51], [2.67, 4.12, 2.67], [7.0, 5.58, 6.41], [7.39, 0.68, 2.35], [2.03, 5.19, 9.0], [6.65, 9.65, 8.33], [4.94, 5.61, 4.17], [4.31, 9.2, 2.94], [8.19, 7.93, 4.53], [5.25, 2.42, 3.37], [2.92, 9.69, 3.85], [9.31, 6.08, 2.31], [7.93, 6.88, 3.04]], "Ni": [[1.21, 5.59, 2.63], [1.23, 5.18, 5.2], [7.44, 0.31, 6.6], [0.01, 8.23, 7.43], [6.85, 1.31, 4.27], [6.67, 6.48, 4.6], [1.05, 1.19, 0.59], [1.24, 3.33, 1.61], [0.41, 0.89, 7.95], [3.16, 4.57, 0.68], [3.44, 8.47, 8.95], [5.38, 0.63, 1.99], [0.6, 3.28, 6.83], [0.49, 5.79, 7.74], [4.89, 5.76, 6.29], [4.97, 4.17, 2.32], [2.11, 9.48, 7.26], [3.47, 5.99, 2.86], [9.1, 2.52, 1.02], [6.3, 1.61, 8.28], [4.52, 0.75, 4.38], [3.94, 5.99, 8.68], [6.76, 2.54, 2.09], [8.78, 2.84, 3.51], [8.89, 5.17, 4.17], [8.44, 4.24, 6.63], [5.4, 2.18, 6.13], [8.32, 8.91, 9.15], [8.88, 1.98, 5.76], [1.22, 2.93, 3.98], [10.01, 7.4, 3.75], [2.57, 7.01, 6.67], [8.78, 6.62, 6.06], [3.09, 0.08, 1.32], [0.97, 0.95, 5.48], [5.21, 10.04, 9.72], [0.93, 9.05, 9.48], [1.4, 3.28, 9.13], [4.52, 8.23, 1.25], [1.24, 0.33, 3.05], [0.13, 7.55, 1.29], [7.71, 3.84, 9.78], [7.73, 7.4, 1.04], [8.64, 2.3, 8.27], [5.77, 6.49, 2.35], [2.59, 4.64, 7.15], [2.36, 8.11, 2.72], [5.84, 5.24, 0.17], [1.57, 8.72, 5.03], [3.36, 2.19, 2.55], [7.36, 1.0, 0.21]], "W": [[2.76, 2.1, 6.71], [7.52, 4.82, 2.0], [6.67, 7.89, 6.78], [4.71, 9.93, 7.08], [3.75, 3.72, 4.64], [4.34, 8.1, 4.95], [9.17, 9.72, 1.52], [2.24, 6.99, 0.32], [8.95, 0.02, 4.12], [8.03, 6.13, 8.56], [6.51, 3.9, 4.65], [5.03, 2.64, 0.2], [6.59, 8.76, 3.24], [3.02, 1.0, 9.04], [6.11, 4.16, 7.95], [10.02, 5.18, 0.27], [5.86, 7.66, 9.18]]}}, "density": {"method": "The volume that VASP's r²SCAN gave after the learned potential's quench.", "known_error": "Against 31 measured amorphous metals it was 3% high on average, and its root-mean-square error in a change was 9%.", "g_per_cm3": 10.6}, "resistivity": {"method": "Calculated by the Kubo–Greenwood formula, in r²SCAN without spin, by our plane-wave PAW DFT code, at 500 eV on a shifted 3×3×3 mesh. The formula's delta function is broadened to a half-width of 0.1 eV at 1/e of its height. The conductivity is averaged over the axes. The structure is VASP's relaxed one, with no thermal motion, so the temperature enters only by the Fermi function. Spin–orbit coupling, localisation beyond the cell, and a real sample's impurities, voids and surfaces are left out.", "known_error": "It narrowly missed our bar on 93 measured amorphous metals with under 40% of Mn, Fe and Co. It was about 10% low on average, and the root-mean-square error of the logarithm was 26% (32% among films), against 53% for one constant. By a split made afterwards, the 71 that are based on transition metals give 21% against 28%, with 83% of clearly different pairs in the right order, where our bar is 85%. All ten that measure over 300 µΩ cm came out at 0.4 to 0.7 of that. Only one of the 93 held nitrogen, and none was a boride or phosphide of an early transition metal.", "at_300_k_microohm_cm": 152.0, "at_other_broadenings_microohm_cm": {"0.05 eV": 145.0, "0.2 eV": 159.0, "0.4 eV": 160.0}, "notes_on_the_results": {"cautions": ["Among the checked alloys that were calculated at 100 to 200 µΩ cm, one constant did as well as this method (22%), so a small difference from another such alloy may not be real."]}}, "density_of_states": {"method": "Our sums over the same levels, in r²SCAN without spin, by our plane-wave PAW DFT code, each broadened by exp(−x²/s²) with s = 0.15 eV, and counting both spins.", "known_error": "It wasn't checked against measurements. A measured Sommerfeld coefficient is larger than the bare one, by the electrons' coupling to vibrations and spins.", "at_the_fermi_level_per_ev_and_atom": 0.56}, "run_times": ["r²SCAN ground state and Kubo–Greenwood sums in our DFT code (102 atoms): 130 s on 16 vCPUs (AMD EPYC)."]}